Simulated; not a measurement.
{"material": "amorphous SiO₂/largely crystalline HfO₂ with an oxide layer of 75% Yb and 25% Be", "family": "dipole layers between amorphous silica and largely crystalline hafnia", "design": {"dopant": "Be", "codopant": "Yb", "share": 75}, "added_cations_1e14_per_cm2": {"Be": 1.81, "Yb": 5.44}, "method": "Learned potentials made this structure. NEP89 quenched the two films, and PET-MAD relaxed them, and then, with every mass set to 25 u, melted the middle of the stack at 5000 K, held it at 3200 K for 4.5 ps, cooled it to 1400 K in 9 ps and then to 100 K, and relaxed it. r²SCAN in VASP at 420 eV (PAW, Γ point, dipole correction) then relaxed it for up to 12 steps, towards 0.12 eV/Å. Atoms tagged 0 stayed where the potentials put them, and those tagged 2 moved as one body. A threshold shift is the vacuum step of a blank, which is the same stack with a layer of HfO₂, less this stack's. The learned potential is poor for open 4f shells, so it melted Lu in place of Yb, and only the DFT relaxation tells the two apart. There Yb is trivalent, with its 4f electrons held in the core, so their levels are left out of the gap. Our DFT code has no PAW file of Eu, Gd or Yb with 4f in the core, so VASP calculated these cells. The undoped ones are our DFT code's.", "check_against_measurements": "This method missed its check: for six elements, differences between mean shifts were 0.32 V off, where 0.25 was allowed and predicting no change gives 0.44. That supports a large change's direction, and not its size. The other quantities are unchecked. No measured shift was compared for Be. No measured shift was compared for Yb.", "limits": "There is no silicon channel, gate metal or fixed charge, and the layer was put at the interface by hand. The potentials have no explicit long-range electrostatics. PET-MAD's energies favour large dipoles more than r²SCAN's do, so it probably exaggerates differences between layers. The slab's free faces can set its gap. The melt's height is fixed by an assumed volume for each oxide, which the added thickness mostly repeats.", "note": "This is one small glass. Its step scatters from glass to glass by 0.6 to 1.2 V, depending on the layer, so only the mean of many is a prediction. A state's shares are of its weight inside VASP's PAW spheres, and another division would give other shares.", "zero_of_the_shifts": "The blank only adds HfO₂ to HfO₂, which should shift nothing, yet its vacuum step lies 0.26 ± 0.05 V from that of the stack with no layer, for an unknown cause. So the zero of these shifts is unsure by about that much, and those from the blank were mostly more negative than the measured ones.", "threshold_shift_of_all_cells_V": {"mean": -0.31, "standard_error": 0.082, "cells": 125, "mean_from_the_stack_with_no_layer": -0.051}, "r2SCAN": {"vacuum_step_hafnia_less_silica_eV": -1.079, "slab_gap_eV": 4.333, "highest_filled_state_shares": {"O": 0.93, "Si": 0.0, "Hf": 0.05, "Be": 0.0, "Yb": 0.02}, "lowest_empty_state_shares": {"O": 0.2, "Si": 0.0, "Hf": 0.59, "Be": 0.0, "Yb": 0.21}, "threshold_shift_V": -0.382, "largest_force_left_eV_per_angstrom": 0.193, "dopants": {"Be": {"effective_coordination_number": 2.97, "oxygen_bond_angstrom": 1.557, "share_of_its_oxygens_on_Si": 0.4, "share_of_its_oxygens_on_Hf": 1.0}, "Yb": {"effective_coordination_number": 4.89, "oxygen_bond_angstrom": 2.169, "share_of_its_oxygens_on_Si": 0.37, "share_of_its_oxygens_on_Hf": 0.74}}, "Si_O_Si_bridges": 42, "oxygens_on_one_Si": 12, "O_O_bonds": 0}, "structure_from_the_learned_potentials": {"cell_angstrom": [10.5, 10.5, 29.0], "elements": "O Si O O O O O O O O O O O Si Si Si O O Si Si O O O O Si Si O Si Si O Si O Si O O O O Si O Si Si O O O Si O O O O O Si O O O O O O O Si O Si O Si O O Si Si Si Si O O O Hf O O Hf Hf O O O O O O O O O O O O Hf O O O Hf O Hf O O O O O O Hf O Hf O O Hf Hf Hf O O Hf O O O Hf Hf O O O O Hf O Hf Hf O Hf O Hf O Hf O O Hf Hf O O O Hf O O O Hf O O Be Yb O O O Yb O Be O O O Yb O Yb Yb Yb O", "tags": "0110011100010000110011011111000110010011100000101001011000011110001100111112112222211121222111121121222111221121222211221121212211222112221112121111111111111111111", "positions_angstrom": [[9.02, 7.674, 6.184], [9.155, 8.786, 12.12], [3.912, 4.996, 12.301], [6.569, 7.898, 8.794], [5.704, 0.952, 7.836], [4.837, 7.455, 12.704], [5.683, 6.073, 10.521], [2.668, 9.186, 12.682], [7.184, 9.766, 6.246], [5.627, 4.313, 5.618], [6.888, 3.154, 7.503], [2.669, 1.785, 9.659], [9.786, 10.264, 6.144], [10.114, 6.482, 6.522], [3.222, 9.884, 6.464], [6.782, 3.162, 5.875], [0.055, 9.563, 12.03], [8.931, 4.529, 14.063], [4.653, 4.762, 6.884], [9.652, 3.538, 6.159], [1.892, 4.814, 10.172], [1.902, 9.825, 10.264], [3.261, 10.345, 8.016], [5.831, 2.771, 9.894], [4.482, 6.318, 11.599], [2.072, 6.507, 9.959], [3.322, 7.065, 10.741], [9.402, 8.286, 14.944], [9.175, 4.836, 8.781], [6.327, 1.685, 5.384], [5.993, 0.391, 6.312], [6.926, 10.044, 10.163], [4.249, 8.933, 13.02], [0.166, 2.249, 6.017], [3.303, 5.57, 6.459], [8.53, 9.623, 15.476], [5.41, 5.811, 7.85], [2.508, 6.942, 6.876], [6.941, 1.462, 11.928], [5.919, 2.68, 11.509], [7.744, 8.819, 9.482], [2.224, 7.022, 8.469], [3.272, 8.268, 6.384], [9.987, 6.098, 8.114], [8.67, 9.215, 6.675], [1.891, 0.118, 5.843], [8.641, 8.15, 10.688], [4.352, 3.371, 7.72], [7.901, 9.723, 12.578], [10.084, 5.055, 5.712], [0.534, 0.724, 6.546], [9.73, 4.429, 10.242], [1.067, 7.062, 6.165], [1.689, 1.153, 12.269], [6.625, 3.797, 12.461], [8.748, 9.251, 8.296], [8.274, 3.358, 5.303], [9.363, 3.619, 7.742], [5.638, 2.512, 8.309], [4.463, 2.423, 12.146], [6.713, 10.369, 11.732], [9.27, 7.79, 13.386], [0.459, 5.105, 10.999], [4.597, 10.316, 5.744], [0.81, 0.624, 8.176], [6.348, 6.304, 9.05], [1.574, 10.116, 11.843], [0.036, 4.497, 13.991], [2.168, 0.381, 9.066], [7.698, 5.417, 9.045], [5.232, 9.988, 12.255], [0.654, 6.719, 10.807], [0.126, 7.205, 18.492], [6.286, 7.049, 17.192], [9.12, 2.864, 18.458], [2.021, 0.762, 23.264], [2.062, 9.665, 19.542], [1.747, 8.479, 17.931], [3.77, 7.161, 23.696], [3.77, 9.968, 23.637], [7.269, 9.97, 23.645], [7.272, 1.911, 23.695], [3.771, 4.718, 23.642], [7.031, 9.371, 19.44], [7.314, 3.812, 20.086], [3.57, 3.329, 20.111], [9.011, 4.765, 21.688], [0.032, 1.057, 16.16], [9.02, 7.486, 21.881], [9.02, 0.764, 23.267], [5.519, 10.013, 21.683], [1.411, 5.77, 17.768], [1.866, 3.329, 17.668], [5.245, 10.343, 19.284], [0.255, 8.688, 20.072], [2.021, 6.013, 23.269], [0.427, 8.516, 15.338], [3.899, 8.933, 20.024], [9.01, 10.014, 21.683], [6.285, 4.185, 17.63], [7.269, 4.72, 23.65], [5.52, 4.764, 21.688], [5.522, 0.763, 23.268], [3.222, 6.585, 15.993], [5.369, 3.911, 19.468], [9.333, 1.677, 13.862], [3.771, 1.909, 23.695], [0.272, 3.349, 22.169], [7.756, 2.731, 13.964], [1.993, 4.587, 19.441], [2.018, 4.76, 21.686], [5.61, 9.935, 17.273], [3.773, 8.598, 22.166], [2.022, 2.234, 21.877], [5.521, 7.486, 21.883], [2.018, 10.009, 21.682], [4.879, 5.687, 16.722], [9.246, 4.491, 19.601], [0.269, 9.968, 23.634], [0.272, 7.161, 23.695], [8.025, 3.066, 15.937], [9.138, 8.546, 18.103], [0.271, 8.598, 22.165], [0.607, 0.534, 18.896], [7.271, 3.354, 22.172], [7.469, 2.37, 17.702], [7.272, 7.162, 23.697], [3.772, 3.35, 22.168], [0.362, 5.942, 19.987], [1.936, 4.831, 16.106], [0.273, 1.909, 23.694], [9.02, 6.015, 23.272], [5.523, 2.236, 21.883], [8.518, 7.266, 15.826], [7.38, 8.715, 17.197], [5.522, 6.014, 23.273], [9.021, 2.238, 21.881], [0.27, 4.719, 23.64], [3.232, 0.57, 18.666], [1.652, 1.378, 17.428], [4.075, 5.266, 18.597], [2.021, 7.483, 21.879], [0.443, 3.437, 20.081], [7.27, 8.603, 22.169], [0.76, 3.276, 14.853], [3.71, 4.048, 15.721], [10.45, 1.904, 14.864], [7.913, 5.298, 16.186], [5.899, 2.007, 14.658], [6.062, 5.201, 15.104], [9.076, 5.755, 18.068], [4.85, 3.922, 13.935], [2.745, 0.377, 16.053], [9.2, 0.282, 16.285], [0.734, 5.731, 14.746], [5.818, 1.828, 18.948], [4.339, 9.164, 14.622], [2.569, 2.814, 11.375], [8.204, 0.467, 17.507], [9.177, 10.193, 19.449], [4.776, 0.458, 15.602], [2.387, 8.602, 15.866], [0.622, 4.375, 12.428]]}, "structure_after_r2SCAN": {"cell_angstrom": [10.5, 10.5, 29.0], "elements": "O Si O O O O O O O O O O O Si Si Si O O Si Si O O O O Si Si O Si Si O Si O Si O O O O Si O Si Si O O O Si O O O O O Si O O O O O O O Si O Si O Si O O Si Si Si Si O O O Hf O O Hf Hf O O O O O O O O O O O O Hf O O O Hf O Hf O O O O O O Hf O Hf O O Hf Hf Hf O O Hf O O O Hf Hf O O O O Hf O Hf Hf O Hf O Hf O Hf O O Hf Hf O O O Hf O O O Hf O O Be Yb O O O Yb O Be O O O Yb O Yb Yb Yb O", "tags": "0110011100010000110011011111000110010011100000101001011000011110001100111112112222211121222111121121222111221121222211221121212211222112221112121111111111111111111", "positions_angstrom": [[9.02, 7.674, 6.184], [9.22, 8.796, 12.106], [3.984, 5.044, 12.378], [6.569, 7.898, 8.794], [5.704, 0.952, 7.836], [4.979, 7.516, 12.615], [5.685, 6.03, 10.505], [2.772, 9.151, 12.669], [7.184, 9.766, 6.246], [5.627, 4.313, 5.618], [6.888, 3.154, 7.503], [2.675, 1.778, 9.68], [9.786, 10.264, 6.144], [10.114, 6.482, 6.522], [3.222, 9.884, 6.464], [6.782, 3.162, 5.875], [0.123, 9.576, 12.028], [9.161, 4.514, 14.102], [4.653, 4.762, 6.884], [9.652, 3.538, 6.159], [1.938, 4.792, 10.123], [1.935, 9.816, 10.26], [3.261, 10.345, 8.016], [5.875, 2.796, 9.877], [4.523, 6.335, 11.602], [2.098, 6.491, 9.955], [3.341, 7.045, 10.745], [9.601, 8.285, 14.911], [9.175, 4.836, 8.781], [6.327, 1.685, 5.384], [5.993, 0.391, 6.312], [6.965, 10.052, 10.142], [4.371, 8.972, 12.978], [0.166, 2.249, 6.017], [3.303, 5.57, 6.459], [8.762, 9.633, 15.471], [5.41, 5.811, 7.85], [2.508, 6.942, 6.876], [7.071, 1.494, 11.856], [6.048, 2.721, 11.485], [7.759, 8.809, 9.482], [2.224, 7.022, 8.469], [3.272, 8.268, 6.384], [9.987, 6.098, 8.114], [8.67, 9.215, 6.675], [1.891, 0.118, 5.843], [8.677, 8.158, 10.682], [4.352, 3.371, 7.72], [7.967, 9.741, 12.562], [10.084, 5.055, 5.712], [0.534, 0.724, 6.546], [9.755, 4.412, 10.23], [1.067, 7.062, 6.165], [1.838, 1.116, 12.309], [6.806, 3.827, 12.414], [8.748, 9.251, 8.296], [8.274, 3.358, 5.303], [9.363, 3.619, 7.742], [5.638, 2.512, 8.309], [4.589, 2.501, 12.134], [6.795, 10.408, 11.704], [9.357, 7.796, 13.361], [0.511, 5.054, 10.97], [4.597, 10.316, 5.744], [0.81, 0.624, 8.176], [6.348, 6.304, 9.05], [1.658, 10.089, 11.854], [0.266, 4.457, 13.973], [2.168, 0.381, 9.066], [7.698, 5.417, 9.045], [5.301, 10.074, 12.219], [0.682, 6.674, 10.811], [0.435, 7.17, 18.416], [6.536, 7.047, 17.176], [9.568, 3.033, 18.149], [2.38, 0.661, 23.138], [2.41, 9.606, 19.418], [2.06, 8.43, 17.822], [4.129, 7.06, 23.57], [4.129, 9.867, 23.511], [7.628, 9.868, 23.518], [7.63, 1.81, 23.569], [4.129, 4.617, 23.516], [7.345, 9.31, 19.311], [7.702, 3.605, 19.913], [3.912, 3.261, 20.001], [9.369, 4.664, 21.562], [0.295, 1.028, 16.082], [9.378, 7.385, 21.754], [9.378, 0.663, 23.141], [5.878, 9.912, 21.557], [1.677, 5.714, 17.68], [2.214, 3.287, 17.581], [5.556, 10.317, 19.164], [0.615, 8.622, 19.97], [2.379, 5.912, 23.143], [0.648, 8.485, 15.234], [4.239, 8.886, 19.907], [9.368, 9.912, 21.556], [6.586, 4.224, 17.595], [7.627, 4.619, 23.524], [5.878, 4.663, 21.561], [5.88, 0.662, 23.142], [3.488, 6.564, 15.942], [5.692, 3.876, 19.394], [9.535, 1.691, 13.801], [4.129, 1.808, 23.568], [0.63, 3.248, 22.042], [7.961, 2.735, 13.916], [2.339, 4.533, 19.338], [2.377, 4.659, 21.56], [5.932, 9.918, 17.181], [4.131, 8.497, 22.04], [2.38, 2.133, 21.751], [5.879, 7.384, 21.757], [2.376, 9.908, 21.555], [5.155, 5.7, 16.693], [9.624, 4.471, 19.488], [0.627, 9.867, 23.508], [0.63, 7.06, 23.568], [8.154, 2.997, 15.88], [9.494, 8.554, 18.0], [0.63, 8.496, 22.038], [0.943, 0.484, 18.825], [7.629, 3.253, 22.045], [7.819, 2.414, 17.723], [7.631, 7.061, 23.571], [4.13, 3.248, 22.042], [0.708, 5.886, 19.9], [2.233, 4.81, 16.038], [0.631, 1.808, 23.567], [9.378, 5.914, 23.146], [5.882, 2.135, 21.756], [8.75, 7.253, 15.807], [7.666, 8.679, 17.194], [5.88, 5.913, 23.146], [9.379, 2.136, 21.754], [0.628, 4.618, 23.514], [3.56, 0.512, 18.542], [1.906, 1.356, 17.338], [4.351, 5.233, 18.558], [2.379, 7.382, 21.753], [0.788, 3.372, 19.978], [7.629, 8.502, 22.042], [1.014, 3.229, 14.786], [4.009, 4.032, 15.709], [10.691, 1.858, 14.777], [8.17, 5.278, 16.162], [6.09, 2.014, 14.531], [6.323, 5.223, 15.077], [9.337, 5.819, 18.047], [5.081, 3.962, 13.914], [2.992, 0.363, 15.974], [9.46, 0.286, 16.27], [1.018, 5.692, 14.668], [6.101, 1.798, 18.836], [4.521, 9.183, 14.574], [2.657, 2.8, 11.411], [8.532, 0.517, 17.53], [9.532, 10.134, 19.362], [5.036, 0.474, 15.559], [2.616, 8.591, 15.754], [0.739, 4.295, 12.375]]}, "run_times": ["melt and quench of 2 cells with the learned potential PET-MAD, 64 runs (163 atoms): 3,358 to 9,322 s each on 4 vCPUs (AMD EPYC).", "r²SCAN relaxation in VASP, 128 runs (163 atoms): 1,114 to 22,033 s each on 16 vCPUs (AMD EPYC, Intel Xeon).", "HSE06 single point in VASP, 4 runs (163 atoms): 1,211 to 2,397 s each on 16 vCPUs (AMD EPYC, Intel Xeon)."]}